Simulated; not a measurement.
{"formula": "Zr8Co2IrCu", "space_group": "C222", "property": "relaxed structure and formation energy", "method": {"name": "r²SCAN", "program": "our DFT code", "known_error": "On magnetic metals in our tests, it missed measured formation enthalpies by 0.08 eV per atom and volumes by 2% on average. Its competing phases and elements may have used any of our builds. Put on one zero, their energies agreed within 0.13 meV per atom in nine of ten, but about one magnetic run in fifty ended in another state."}, "notes": ["A learned potential took the relaxation's first steps, and DFT finished it. No distortion of lower symmetry was looked for, except any that an order of spins or orbitals brings, so the crystal may be unstable against one.", "The values with spin–orbit coupling rest on a further run, with no atom moved and the spins started along c. All the others leave it out.", "The hull is built from a list of measured and predicted phases of these elements, in the same method. Most of those were relaxed by a learned potential and then loosely by DFT, which in a few left the potential's cell as it was.", "In our tests the cohesive energies of 22 transition metals missed by 0.4 eV per atom on average, and a compound carries its elements' errors in proportion.", "The states at the Fermi level are averaged over about 0.1 eV.", "A label such as Zr1 counts that element's sites, in the structure's order.", "The formation energy is relative to ω-Zr (lower in r²SCAN than its usual form), ferromagnetic fcc Co (lower in r²SCAN than its usual form), fcc Ir and fcc Cu.", "Our list of phases has no other structure of this formula, so none was compared.", "r²SCAN puts the magnetic metals Cr, Fe and Co too low in energy beside many of their compounds, so one that has been made can seem unstable, most of all where that element is among its competing phases. In our tests, the formation energies of CoSb, Co₂P, Zr₂Co, HfCo₂, FeGe, FeSi and Cr₃Si lay about 0.1 to 0.2 eV per atom above measured ones, but those of Pt's alloys with Cr or Fe (CrPt₃, FePt, FePt₃ and Fe₃Pt) lay about as far below.", "r²SCAN can give a metal moments that are too large, or that the real one lacks, and can choose the wrong order."], "structure": {"cell": {"a": 5.512, "b": 9.23, "c": 9.031}, "sites": [["Zr", "4k", 0.25, 0.25, 0.5778], ["Zr", "4k", 0.25, 0.25, 0.9181], ["Zr", "8l", 0.2471, 0.0839, 0.2477], ["Co", "2a", 0, 0, 0], ["Co", "2c", 0.5, 0, 0.5], ["Ir", "2b", 0, 0.5, 0], ["Cu", "2d", 0, 0, 0.5]], "relaxed_in": "r²SCAN", "before_relaxation": {"source": "a calculated one, made by putting other elements into a structure from the Materials Project or the Crystallography Open Database and relaxing it with the learned potential PET-OMat", "space_group": "C222", "cell": {"a": 5.461, "b": 9.169, "c": 9.169}, "sites": [["Zr", "4k", 0.25, 0.25, 0.5804], ["Zr", "4k", 0.25, 0.25, 0.9154], ["Zr", "8l", 0.2481, 0.0833, 0.2488], ["Co", "2a", 0, 0, 0], ["Co", "2c", 0.5, 0, 0.5], ["Ir", "2b", 0, 0.5, 0], ["Cu", "2d", 0, 0, 0.5]]}}, "values": {"formation_energy_eV_per_atom": -0.281, "energy_above_hull_meV_per_atom": 48, "cohesive_energy_eV_per_atom": 5.78, "band_gap_eV": 0.0, "states_at_fermi_level_per_eV_per_atom": 1.01, "unenhanced_sommerfeld_coefficient_mJ_per_K2_per_mol_of_atoms": 2.39, "density_g_per_cm3": 7.97, "volume_Å3_per_atom": 19.15, "magnetic_order": "ferrimagnetic", "kind_of_order_is_decided_in_this_method": true, "net_moment_μB_per_formula_unit": 0.41, "formation_energy_with_spin_orbit_eV_per_atom": -0.283, "band_gap_with_spin_orbit_eV": 0.0, "states_at_fermi_level_with_spin_orbit_per_eV_per_atom": 1.02, "dimensions_of_bonding": 3, "is_polar": false, "nearest_neighbours_Å": {"Zr–Co": 2.73, "Zr–Ir": 2.75, "Co–Cu": 2.76, "Zr–Cu": 2.77}, "neighbours": {"Zr1": "2 Cu at 2.78 Å, 2 Co at 2.78 Å and 11 Zr at 3.07 to 3.54 Å", "Zr2": "2 Co at 2.79 Å, 2 Ir at 2.79 Å and 11 Zr at 3.07 to 3.50 Å", "Zr3": "2 Co at 2.73 and 2.78 Å, 1 Ir at 2.75 Å, 1 Cu at 2.77 Å and 11 Zr at 3.07 to 3.54 Å", "Co1": "8 Zr (4 at 2.73 and 4 at 2.79 Å) and 2 Ir at 2.76 Å", "Co2": "2 Cu at 2.76 Å and 8 Zr at 2.78 Å", "Ir": "8 Zr (4 at 2.75 and 4 at 2.79 Å) and 2 Co at 2.76 Å", "Cu": "2 Co at 2.76 Å and 8 Zr (4 at 2.77 and 4 at 2.78 Å)"}, "lowest_mixture_of_other_formulas": [{"formula": "ZrCo", "space_group": "Pm-3m", "share_of_atoms": 0.333, "formation_energy_eV_per_atom": -0.318, "structure_is_from": "the Materials Project"}, {"formula": "Zr2Cu", "space_group": "I4/mmm", "share_of_atoms": 0.25, "formation_energy_eV_per_atom": -0.128, "structure_is_from": "the Materials Project"}, {"formula": "Zr2Ir", "space_group": "Pnma", "share_of_atoms": 0.25, "formation_energy_eV_per_atom": -0.765, "structure_is_from": "Alexandria"}, {"formula": "Zr", "share_of_atoms": 0.167}], "energy_above_that_mixture_meV_per_atom": 48}, "repeats": [{"of": "relaxation and ground state", "report": ["VASP relaxed Zr₈Co₂IrCu again in r²SCAN, from our DFT code's structure but with its own starting spins, with VASP's own PAW files and energies of the elements. Our DFT code's values are in brackets.", "It has space group C222, with a = 5.513 Å (5.512 Å), b = 9.226 Å (9.230 Å), c = 9.037 Å (9.031 Å), and no atom shifted by more than 0.002 Å within the cell.", "Formation energy: −0.281 eV per atom (−0.281).", "Volume: 19.15 Å³ per atom (19.15).", "Net moment: 0.40 μB per formula unit (0.41).", "Largest site moment: 1.21 μB (1.19).", "Magnetism: ferrimagnetic, with a net moment of 0.40 μB per formula unit (μ₀M = 0.020 T). Spins are opposed in all of the Co1–Co2 pairs at 5.29 Å and in none of the Co1–Co1 pairs at 5.37 Å. The moments within atomic spheres, whose radii are about 0.4 of each atom's shortest bond and so grow with it, are Zr1 −0.09, Zr2 0.04, Co1 −0.76, Co2 1.21, Ir 0.04 μB.", "This is the lowest state found from seven collinear starts (two more did not converge). On the structure relaxed from parallel spins, rougher runs with fewer k-points give the states these energies in meV per Co, by the share of pairs that are opposed: this order (all of Co1–Co2 at 5.29 Å and none of Co1–Co1 at 5.37 Å), 0; all of Co1–Co2 at 5.29 Å and all of Co1–Co1 at 5.37 Å, +9.6; half of Co1–Co2 at 5.29 Å and none of Co1–Co1 at 5.37 Å, +10.1. Some spins of a parallel start turned over by themselves, so there is no relaxed parallel state to compare with. The list leaves out further states, from +14.2 up.", "VASP gave no result for the bands, so that hasn't been repeated."], "run_times": {"this_calculation": ["The learned potential PET-OMat, finite-difference Hessian to precondition DFT's relaxation (12 atoms): 14 s on 4 vCPUs (AMD EPYC)."]}}], "run_times": {"relaxation_and_ground_state": ["The learned potential PET-OMat, first guess at the structure, which DFT may not use (12 atoms): 11 s on 4 vCPUs (AMD EPYC).", "Our DFT code, r²SCAN single point (12 atoms, 48 k-points, spin-polarised): 5.2 min on 4 vCPUs (AMD EPYC).", "Our DFT code, r²SCAN relaxation, 2 runs (spin-polarised): 58 s (12 atoms, 180 k-points, 6 steps) and 2.3 min (24 atoms, 96 k-points, 5 steps) on 16 vCPUs (AMD EPYC).", "Our DFT code, r²SCAN single point, 3 runs (12 atoms, 144 k-points, light settings): from 22 s to 52 s (spin-polarised) on 4 vCPUs (AMD EPYC), summing to 2.1 min.", "Our DFT code, r²SCAN single point, 10 runs (spin-polarised): from 18 s (12 atoms, 192 k-points, light settings) to 1.9 min (24 atoms, 192 k-points) on 16 vCPUs (AMD EPYC), summing to 9.0 min.", "Our DFT code, r²SCAN single point with band energies (12 atoms, 384 k-points, bands at 188 k-points, spin-polarised): 79 s on 16 vCPUs (AMD EPYC).", "Our DFT code, r²SCAN single point with density of states (12 atoms, 108 k-points, 864-point k-mesh for the density of states, spin-polarised): 42 s on 16 vCPUs (AMD EPYC).", "Our DFT code, r²SCAN+SOC single point with density of states (12 atoms, 108 k-points, 864-point k-mesh for the density of states): 2.3 min on 16 vCPUs (AMD EPYC).", "Together these used 4.9 vCPU-hours."]}}